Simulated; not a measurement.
{"formula": "ZnV3(P2O7)2", "space_group": "P2_1/c", "property": "effective masses", "method": {"name": "r²SCAN+U without spin–orbit coupling or phonons, as the bare bands' conductivity masses, averaged over each edge's carriers at 300 K", "program": "The DFT code and BoltzTraP2 26.3.1"}, "notes": ["A carrier's mass is the harmonic mean over directions.", "The distance to the next band is the least at one k-point, among the states within 0.1 eV of the edge.", "The moments are held in their order, which a real crystal may have lost at 300 K. Another order, even of nearly the same energy, can halve or double a heavy mass.", "Values are capped at 50 mₑ. A heavier mass is only rough, and the interpolation's noise can make it far too light.", "These masses can depend strongly on the U, and with the same U two codes differed by a quarter in one of our tests. Real carriers in such a crystal may hop as small polarons, which are left out.", "The remaining notes are on the crystal's structure and ground state.", "In our tests on oxides, the gap in r²SCAN with a U missed measured ones by 0.5 eV on average, and was about as often too wide as too narrow.", "r²SCAN+U can choose the wrong magnetic order, or give one to a crystal that really has none."], "caution": "Some of these results are doubtful; see the notes after them.", "structure": {"cell": {"a": 7.238, "b": 7.34, "c": 9.751, "beta": 112.48}, "sites": [["Zn", "2a", 0, 0, 0], ["V", "2b", 0.5, 0, 0], ["V", "4e", 0.3211, 0.1361, 0.4845], ["P", "4e", 0.0815, 0.0911, 0.6971], ["P", "4e", 0.3538, 0.7063, 0.1817], ["O", "4e", 0.1326, 0.5556, 0.8303], ["O", "4e", 0.1276, 0.237, 0.6032], ["O", "4e", 0.1515, 0.6001, 0.1527], ["O", "4e", 0.2075, 0.1156, 0.8652], ["O", "4e", 0.2902, 0.6139, 0.5973], ["O", "4e", 0.47, 0.5896, 0.1137], ["O", "4e", 0.4585, 0.7158, 0.3489]], "relaxed_in": "r²SCAN+U (U = 1 eV on V)", "starting_structure": "a calculated one from the Materials Project"}, "values": {"electron_mass_mₑ": 0.73, "electron_masses_by_direction_mₑ": {"at 2° from [10−1]": 0.68, "along b": 0.72, "at 16° from [101]": 0.79}, "electron_density_of_states_mass_mₑ": 0.7, "effective_density_of_conduction_states_at_300_K_per_cm3": 1.5e+19, "distance_to_the_next_conduction_band_of_its_spin_eV": 0.33, "hole_mass_mₑ": "over 50", "hole_masses_by_direction_mₑ": {"at 8° from c": 22, "at 8° from the normal to the bc plane": "over 50", "along b": "over 50"}, "hole_density_of_states_mass_mₑ": 15, "effective_density_of_valence_states_at_300_K_per_cm3": 1.4e+21, "distance_to_the_next_valence_band_of_its_spin_eV": 0.0}, "ground_state": {"method": "r²SCAN+U", "program": "dft", "energy_above_hull_meV_per_atom": 71, "magnetic_order": "antiferromagnetic"}, "notes_on_the_results": {"notes": ["Holes: 21.7 mₑ at 8° from c, 100 at 8° from the normal to the bc plane and 1200 along b, with a harmonic mean of 53. Their density-of-states mass, with all bands and valleys, is 14.7 mₑ. At the edge's own wavevector, the next band of its spin lies 0.06 eV lower. Among the states within 0.1 eV of the edge, that vertical distance falls to zero.", "The magnetic cell is twice as large as the crystal's primitive cell. That folds the bands, so the next band can be the same one, brought from another wavevector."], "on_the_method": {"known_error": "We have no test on magnets or on bands as narrow as its holes', whose masses depend strongly on the functional and the U, and whose real carriers often hop as small polarons."}}, "run_times": {"this_property": ["r²SCAN+U single point with band energies, 5 runs (88 atoms, 40 k-points, spin-polarised): from 4.5 min (bands at 24 k-points) to 35 min (bands at 320 k-points) on 16 vCPUs (Intel Xeon), summing to 1.9 h.", "BoltzTraP2, band interpolation and Boltzmann transport (88 atoms, 28 bands, 262 irreducible k-points): 5 s on 4 vCPUs (Intel Xeon).", "Together these used 30 vCPU-hours."]}}